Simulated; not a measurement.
{"formula": "CdZn2S3", "space_group": "Cc", "property": "lattice thermal conductivity", "of": {"temperature_K": 300}, "method": {"name": "the phonons' Boltzmann equation with three-phonon, four-phonon and isotope scattering, and wave-like tunnelling between branches, on forces from r²SCAN", "program": "The DFT code, phono3py 4.13 and FourPhonon 1.3, with our own scripts for the force constants", "known_error": "In our test of r²SCAN near 300 K on 44 crystals that are bonded in three dimensions, it lay typically 13% above single crystals' measured values and 50% above polycrystals', and one in ten was off by a factor of 2."}, "notes": ["Cd and Zn are ordered here on sites with like surroundings, over which a real sample may mix them at random. The conductivity is the ordered model's. Scattering by disorder is left out, so the disordered alloy's may be several times lower, above all where it mixes unlike masses.", "The conductivity is a mean over directions, for the perfect lattice as it is at 0 K, whether or not that survives to this temperature.", "The force constants were fitted to the forces in 142 randomly displaced supercells, with Born charges found by perturbation theory with r²SCAN.", "The strongest bonds set the cubic forces' share, which says little of a loosely held atom.", "The carriers' medians are weighted by the heat that each mode carries, and that of the free path needn't be the product of the other two. These medians follow whichever modes still carry the heat, so more scattering can raise them.", "Branches are counted from the lowest at each wavevector.", "The phonons' mesh has 810 wavevectors, and a listed mode's share of the heat is that of all its equivalent wavevectors together. The modes nearest Γ also stand for the longer waves that the mesh misses, so their shares, and those of the lowest frequencies, depend on the mesh. The four-phonon rates are sampled at random, so the lifetime and share of a mode that is scattered mostly that way can be far off.", "Tunnelling between branches is in the conductivity, and is left out of the shares of the heat and of the medians.", "The grains' walls are taken to scatter every phonon. The values by axis within one grain have the bulk crystal's tunnelling.", "An element's sites are numbered in the order in which the structure lists them.", "Wavevectors q are in the reciprocal axes of the conventional cell.", "The remaining notes are on the crystal's structure and ground state.", "The gap in r²SCAN is typically 20 to 30% too narrow, by our tests."], "values": {"conductivity_W_per_m_K": 10, "conductivity_by_axis_W_per_m_K": {"a": 11, "b": 9.8, "c": 11}, "principal_conductivities_W_per_m_K": [9.8, 10, 11], "isotopically_pure_conductivity_W_per_m_K": 11, "conductivity_in_100_nm_grains_W_per_m_K": 4.0, "conductivity_by_axis_within_one_100_nm_grain_W_per_m_K": {"a": 4.2, "b": 3.6, "c": 4.1}, "frequency_below_which_heat_is_carried_in_100_nm_grains_cm-1": {"50%": 51, "90%": 128}, "percent_of_heat_by_the_lowest_three_branches_in_100_nm_grains": 61, "lattice_thermal_diffusivity_mm2_per_s": 5.9, "isochoric_heat_capacity_MJ_per_m3_K": 1.77, "heat_carriers": {"median_free_path_nm": 240, "median_speed_km_per_s": 2.5, "median_lifetime_ps": 86, "percent_of_heat_capacity_that_carries_half_the_heat": 0.47}, "frequency_below_which_heat_is_carried_cm-1": {"50%": 38, "90%": 80}, "percent_of_heat_by_frequency_cm-1": {"0 to 20": 15, "20 to 40": 44, "40 to 60": 25, "60 to 80": 6, "80 to 100": 2, "100 to 120": 2, "120 to 140": 3, "over 140": 2}, "percent_of_heat_by_branch": {"1": 30, "2": 29, "3": 24, "4": 3, "5": 2, "6": 1, "7 to 36": 11}, "modes_that_carry_the_most_heat": [{"branch": 3, "at": "q = (0, 1/5, 0)", "equivalent_wavevectors": 2, "frequency_cm-1": 29, "speed_km_per_s": 5.0, "lifetime_ps": 200, "percent_of_heat": 3.5}, {"branch": 3, "at": "q = (1/9, 1/5, 0)", "equivalent_wavevectors": 4, "frequency_cm-1": 39, "speed_km_per_s": 4.8, "lifetime_ps": 110, "percent_of_heat": 3.1}, {"branch": 3, "at": "q = (0, 1/5, 1/9)", "equivalent_wavevectors": 4, "frequency_cm-1": 39, "speed_km_per_s": 4.6, "lifetime_ps": 110, "percent_of_heat": 2.9}, {"branch": 3, "at": "q = (1/9, 0, 0)", "equivalent_wavevectors": 2, "frequency_cm-1": 31, "speed_km_per_s": 5.3, "lifetime_ps": 150, "percent_of_heat": 2.9}, {"branch": 3, "at": "q = (1/9, 1/5, −1/9)", "equivalent_wavevectors": 4, "frequency_cm-1": 46, "speed_km_per_s": 4.9, "lifetime_ps": 86, "percent_of_heat": 2.5}, {"branch": 3, "at": "q = (0, 0, 1/9)", "equivalent_wavevectors": 2, "frequency_cm-1": 32, "speed_km_per_s": 5.3, "lifetime_ps": 110, "percent_of_heat": 2.1}, {"branch": 3, "at": "q = (1/9, 0, −1/9)", "equivalent_wavevectors": 2, "frequency_cm-1": 30, "speed_km_per_s": 4.4, "lifetime_ps": 130, "percent_of_heat": 1.7}, {"branch": 1, "at": "q = (1/9, 0, −1/9)", "equivalent_wavevectors": 2, "frequency_cm-1": 19, "speed_km_per_s": 2.8, "lifetime_ps": 320, "percent_of_heat": 1.7}], "heat_capacity_weighted_anharmonic_linewidth_percent_of_frequency": 1.4, "cubic_forces_at_classical_thermal_displacements_percent_of_harmonic": 21, "four_phonon_percent_of_heat_carrying_phonons_scattering": 17, "tunnelling_percent_of_conductivity": 1}, "structure": {"cell": {"a": 6.787, "b": 11.804, "c": 6.76, "beta": 109.08}, "sites": [["Cd", "4a", 0, 0.0869, 0], ["Zn", "4a", 0.0004, 0.417, 0.0028], ["Zn", "4a", 0.0017, 0.2547, 0.5038], ["S", "4a", 0.1053, 0.4185, 0.3696], ["S", "4a", 0.1357, 0.2625, 0.8717], ["S", "4a", 0.1386, 0.0947, 0.3946]], "relaxed_in": "r²SCAN", "starting_structure": "a calculated one from the Alexandria database"}, "ground_state": {"method": "r²SCAN", "program": "dft", "energy_above_hull_meV_per_atom": 10, "magnetic_order": "none"}, "notes_on_the_results": {"notes": ["The direction of the lowest principal value lies along b.", "The conductivity would be 23% higher without four-phonon scattering, and unchanged in the relaxation-time approximation.", "Our own correction for the longest sound waves, which phono3py's mesh samples poorly, gives 16% of the conductivity.", "Tunnelling isn't calculated again for the mean values without four-phonon scattering, with one isotope of each element and in grains, but is held at 0.13 W/(m K).", "By the fitted force constants, the lowest optical mode at Γ is 55 cm⁻¹, moving the atoms mostly along a, with 64% of its kinetic energy on Cd, 18% on Zn (10% on Zn2) and 17% on S; and the lowest mode of the waves that double the cell, at q = (0, 0, 1/2), is 44 cm⁻¹, with 52% of its kinetic energy on Cd, 27% on Zn (14% on Zn1 and 13% on Zn2) and 21% on S.", "A separate calculation of its harmonic spectrum, by frozen waves, found no imaginary mode at its own wavevectors."]}, "run_times": {"this_property": ["Drawing of randomly displaced supercells: 2 s on 4 vCPUs (AMD EPYC).", "r²SCAN single point, 132 runs: from 9 s (36 atoms, 12 k-points) to 24 s (60 atoms, 12 k-points) on 16 vCPUs (AMD EPYC), summing to 33 min.", "r²SCAN single point, 14 runs (36 atoms): from 20 s (2×2×2 k-mesh) to 30 s (9 k-points) on 4 vCPUs (AMD EPYC), summing to 6.0 min.", "r²SCAN DFPT permittivity and Born charges with their ground state (12 atoms, 4×4×4 k-mesh, further k-points of its own for the field's response): 38 s on 16 vCPUs (AMD EPYC).", "phono3py and FourPhonon, phonon Boltzmann transport with three-phonon scattering and randomly sampled four-phonon processes, after a fit of force constants to given forces (12 atoms, 810 three-phonon q-points): 7.9 min on 16 vCPUs (Intel Xeon).", "Together these used 11 vCPU-hours."]}}